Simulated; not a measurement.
{"formula": "Ni4RhGa5", "space_group": "P4/mmm", "property": "electric field gradients and quadrupole couplings", "method": {"name": "r²SCAN", "program": "our DFT code", "known_error": "In our tests on 74 crystals, 83 quadrupole couplings of various elements lay typically 10% from the measured ones, and within 25% four times in five, though small ones can be far off."}, "notes": ["The gradients are for atoms at rest. Vzz is the tensor's principal value of largest size. A coupling is the size of eQVzz/h, for the isotope's tabulated quadrupole moment Q (Stone, IAEA, INDC(NDS)-0833, 2021). A site's number counts its element's sites in the structure's order."], "caution": "Some of these results are doubtful; see the notes after them.", "structure": {"cell": {"a": 2.908, "c": 14.492}, "sites": [["Ni", "2g", 0, 0, 0.2062], ["Ni", "2g", 0, 0, 0.4023], ["Rh", "1a", 0, 0, 0], ["Ga", "1d", 0.5, 0.5, 0.5], ["Ga", "2h", 0.5, 0.5, 0.1091], ["Ga", "2h", 0.5, 0.5, 0.3045]], "relaxed_in": "r²SCAN", "starting_structure": "a calculated one from the Alexandria database"}, "values": {"sites": {"Ni1": {"Vzz_1e21_V_per_m2": -0.84, "asymmetry": 0.0, "isotope": "61Ni", "quadrupole_coupling_size_MHz": 3.3, "highest_NQR_line_MHz": 1.65}, "Ni2": {"Vzz_1e21_V_per_m2": -0.61, "asymmetry": 0.0, "isotope": "61Ni", "quadrupole_coupling_size_MHz": 2.37, "highest_NQR_line_MHz": 1.19}, "Rh": {"Vzz_1e21_V_per_m2": 3.51, "asymmetry": 0.0}, "Ga1": {"Vzz_1e21_V_per_m2": 0.15, "asymmetry": 0.0, "Vzz_axis": "along c", "isotope": "69Ga", "quadrupole_coupling_size_MHz": 0.622, "highest_NQR_line_MHz": 0.311}, "Ga2": {"Vzz_1e21_V_per_m2": -0.95, "asymmetry": 0.0, "Vzz_axis": "along c", "isotope": "69Ga", "quadrupole_coupling_size_MHz": 3.91, "highest_NQR_line_MHz": 1.95}, "Ga3": {"Vzz_1e21_V_per_m2": -0.09, "asymmetry": 0.0, "Vzz_axis": "along c", "isotope": "69Ga", "quadrupole_coupling_size_MHz": 0.378, "highest_NQR_line_MHz": 0.189}}}, "ground_state": {"method": "r²SCAN", "program": "our DFT code", "energy_above_hull_meV_per_atom": 43, "magnetic_order": "none"}, "notes_on_the_results": {"notes": ["At Ga1, a coarser mesh of k-points changes the gradient by 11%.", "At Ga3, a coarser mesh of k-points changes the gradient by 7%.", "By Löwdin's projections, Ga1's p orbital along the axis of Vzz holds 0.82 electrons, and the two across it 0.82 each on average; Ga2's p orbital along the axis of Vzz holds 0.79 electrons, and the two across it 0.77 each on average; Ga3's p orbital along the axis of Vzz holds 0.82 electrons, and the two across it 0.83 each on average. These counts move charge from anions to cations, so they compare only between sites with like neighbours, and to about 0.03 electron. In our tests an imbalance of under 0.2 electron followed the gradient poorly.", "The gradient at Ni1 and Ni2 is less sure than the known error says. In our repeats of gradients over 0.3 × 10²¹ V/m² that passed our other checks, our DFT code's and VASP's sizes differed by over a quarter at 17 of 48 sites of Ni and 12 of 44 of Ir, against 4% of all others.", "At Ni1, Ni2 and Rh, a coarser mesh of k-points may change the gradient by up to a quarter, or by 0.04 × 10²¹ V/m² where it is small."]}, "run_times": {"this_property": ["Our DFT code, r²SCAN single point with electric field gradients (10 atoms, 3,136 k-points): 25 s on 16 vCPUs (AMD EPYC).", "Our DFT code, r²SCAN single point with electric field gradients (10 atoms, 1,452 k-points): 37 s on 4 vCPUs (Intel Xeon).", "Our DFT code, r²SCAN single point (10 atoms, 864 k-points): 40 s on 4 vCPUs (Intel Xeon).", "Together these used 12 vCPU-minutes."]}}